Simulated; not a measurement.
{"material": "amorphous SiO₂/largely crystalline HfO₂ with an oxide layer of 75% Sn and 25% Tc", "family": "dipole layers between amorphous silica and largely crystalline hafnia", "design": {"dopant": "Tc", "codopant": "Sn", "share": 75}, "added_cations_1e14_per_cm2": {"Sn": 5.44, "Tc": 1.81}, "method": "Learned potentials made this structure. NEP89 quenched the two films, and PET-MAD relaxed them, and then, with every mass set to 25 u, melted the middle of the stack at 5000 K, held it at 3200 K for 4.5 ps, cooled it to 1400 K in 9 ps and then to 100 K, and relaxed it. r²SCAN at 500 eV (PAW, Γ point, dipole correction) then relaxed it for up to 12 steps, towards 0.12 eV/Å. Atoms tagged 0 stayed where the potentials put them, and those tagged 2 moved as one body. The undoped stacks' and crystalline oxides' values were calculated beforehand in the DFT code, with the same PAW files. A threshold shift is the vacuum step of a blank, which is the same stack with a layer of HfO₂, less this stack's. In trials with Tc alone, no chain of bonds joined the silica to the hafnia in 8 of 11 cells. The shift of such a cell is that of two separate faces with the oxide between them, and not of a bonded gate stack.", "check_against_measurements": "This method missed its check: for six elements, differences between mean shifts were 0.32 V off, where 0.25 was allowed and predicting no change gives 0.44. That supports a large change's direction, and not its size. The other quantities are unchecked. No measured shift was compared for Sn. No measured shift was compared for Tc.", "limits": "There is no silicon channel, gate metal or fixed charge, and the layer was put at the interface by hand. The potentials have no explicit long-range electrostatics. PET-MAD's energies favour large dipoles more than r²SCAN's do, so it probably exaggerates differences between layers. The slab's free faces can set its gap. The melt's height is fixed by an assumed volume for each oxide, which the added thickness mostly repeats.", "note": "This is one small glass. Its step scatters from glass to glass by 0.6 to 1.2 V, depending on the layer, so only the mean of many is a prediction. A state's shares are as the DFT code divides it among the atoms, and another division would give other shares.", "zero_of_the_shifts": "The blank only adds HfO₂ to HfO₂, which should shift nothing, yet its vacuum step lies 0.26 ± 0.05 V from that of the stack with no layer, for an unknown cause. So the zero of these shifts is unsure by about that much, and those from the blank were mostly more negative than the measured ones.", "threshold_shift_of_all_cells_V": {"mean": 0.016, "standard_error": 0.079, "cells": 110, "mean_from_the_stack_with_no_layer": 0.303}, "r2SCAN": {"vacuum_step_hafnia_less_silica_eV": -2.015, "slab_gap_eV": 1.939, "highest_filled_state_shares": {"Si": 0.0, "O": 0.96, "Hf": 0.01, "Sn": 0.03, "Tc": 0.0}, "lowest_empty_state_shares": {"Si": 0.0, "O": 0.49, "Hf": 0.01, "Sn": 0.02, "Tc": 0.48}, "threshold_shift_V": -0.006, "largest_force_left_eV_per_angstrom": 0.044, "dopants": {"Sn": {"effective_coordination_number": 4.91, "oxygen_bond_angstrom": 2.023, "share_of_its_oxygens_on_Si": 0.1, "share_of_its_oxygens_on_Hf": 0.62}, "Tc": {"effective_coordination_number": 3.76, "oxygen_bond_angstrom": 1.731, "share_of_its_oxygens_on_Si": 0.0, "share_of_its_oxygens_on_Hf": 0.25}}, "Si_O_Si_bridges": 46, "oxygens_on_one_Si": 4, "O_O_bonds": 0}, "structure_from_the_learned_potentials": {"cell_angstrom": [10.5, 10.5, 30.0], "elements": "Si O O Si O O Si O O O O O O O O O O O Si Si O Si O O O O Si Si O O Si O O Si Si O Si O Si Si O O O O Si Si O O O O O O O Si Si O O O Si Si Si O O Si O O O Si O O O Si O Hf Hf O Hf O O O Hf O O Hf O O O O O O Hf Hf Hf O O O O Hf O Hf Hf O O Hf Hf O O Hf O Hf Hf O Hf O Hf O Hf O O O O O Hf O O Hf O O O Hf O O O O O O O O O O O Hf O Hf Sn O O O O O Tc O O O O O Sn O Sn Sn O O Sn Sn O Tc O O O O O", "tags": "110110010111001001101111011001000100010100000111100100100011011010001010111222122112212221121211222211121221122221121111221122121121211221221112111111111111111111111111111", "positions_angstrom": [[4.132, 9.854, 11.444], [3.556, 6.803, 9.648], [6.627, 9.704, 5.358], [9.408, 2.081, 11.884], [7.811, 6.526, 12.029], [6.718, 4.893, 7.552], [4.509, 2.993, 8.265], [5.892, 2.915, 9.112], [7.6, 8.615, 7.65], [8.948, 7.449, 14.035], [5.264, 5.952, 11.416], [7.094, 10.049, 9.884], [5.556, 5.339, 5.215], [1.045, 4.351, 5.876], [4.116, 9.832, 9.824], [8.348, 3.036, 8.215], [1.243, 9.675, 5.489], [7.381, 4.837, 10.102], [1.07, 5.996, 11.196], [0.204, 8.68, 6.266], [4.081, 8.288, 11.844], [7.117, 10.463, 11.465], [2.777, 0.114, 11.941], [1.748, 3.191, 16.445], [4.457, 6.346, 7.334], [7.968, 1.316, 11.699], [3.869, 6.804, 11.239], [7.862, 9.688, 6.435], [9.864, 2.401, 6.178], [1.184, 4.643, 10.292], [4.021, 10.445, 8.375], [7.293, 3.114, 5.767], [2.915, 6.08, 5.242], [0.794, 3.148, 9.84], [3.371, 5.82, 8.397], [4.822, 3.277, 6.686], [7.117, 3.914, 8.796], [0.13, 1.009, 12.2], [1.555, 5.878, 6.131], [6.765, 6.16, 10.817], [3.652, 4.265, 8.815], [3.831, 10.454, 5.254], [1.917, 5.953, 7.712], [3.85, 1.557, 8.464], [6.113, 4.17, 6.213], [1.384, 0.598, 11.223], [6.728, 7.42, 9.805], [0.837, 7.268, 10.164], [5.542, 0.041, 11.922], [1.891, 1.73, 6.107], [5.171, 9.845, 7.393], [1.761, 1.962, 10.408], [8.015, 0.734, 6.924], [0.844, 2.901, 6.612], [7.765, 7.892, 13.012], [9.223, 9.119, 5.757], [2.683, 10.059, 7.539], [0.941, 3.118, 8.225], [0.219, 8.618, 9.495], [7.634, 8.65, 9.26], [2.395, 0.167, 6.052], [0.316, 1.374, 18.865], [6.322, 7.924, 13.68], [8.362, 2.306, 6.744], [0.874, 9.909, 10.23], [4.749, 7.971, 5.336], [0.517, 7.113, 5.874], [4.431, 6.442, 5.72], [9.14, 8.467, 9.789], [0.293, 8.938, 7.873], [9.827, 2.785, 10.462], [5.069, 9.499, 5.794], [2.541, 6.179, 11.915], [3.893, 3.847, 19.478], [6.525, 9.062, 20.65], [3.695, 9.097, 22.966], [4.813, 7.349, 23.254], [6.178, 0.346, 24.727], [2.351, 7.203, 20.73], [3.694, 5.602, 22.966], [4.81, 0.348, 23.252], [10.341, 7.285, 21.08], [10.416, 5.728, 19.013], [7.476, 9.091, 24.355], [3.695, 2.1, 22.964], [5.382, 2.348, 19.092], [8.946, 5.595, 22.966], [6.222, 2.092, 22.768], [8.62, 0.342, 24.777], [2.01, 0.579, 16.923], [8.999, 4.0, 19.377], [2.228, 9.096, 24.359], [1.18, 5.558, 20.63], [3.371, 3.85, 24.778], [3.858, 7.506, 17.326], [2.362, 3.832, 20.913], [8.62, 3.84, 24.776], [4.81, 3.85, 23.252], [8.625, 7.344, 24.783], [7.473, 2.091, 24.353], [1.32, 2.037, 20.686], [10.329, 0.42, 21.159], [1.258, 8.416, 14.651], [2.225, 2.098, 24.354], [9.076, 7.45, 19.155], [0.929, 3.848, 24.728], [8.947, 9.091, 22.966], [9.082, 0.259, 19.574], [4.906, 0.427, 17.652], [10.064, 7.343, 23.258], [10.06, 3.843, 23.253], [0.976, 9.086, 22.775], [7.475, 5.592, 24.355], [7.866, 5.611, 19.047], [1.265, 9.027, 20.674], [3.377, 7.35, 24.785], [6.605, 2.14, 20.682], [2.438, 5.285, 18.819], [2.804, 2.06, 19.143], [7.587, 3.907, 20.925], [6.224, 9.09, 22.771], [6.183, 7.344, 24.728], [3.825, 7.266, 19.32], [4.326, 3.679, 17.276], [6.179, 3.846, 24.726], [2.225, 5.598, 24.358], [6.591, 7.619, 16.539], [0.972, 2.092, 22.77], [10.318, 3.778, 20.941], [9.116, 5.097, 13.644], [6.223, 5.593, 22.77], [7.626, 0.333, 20.997], [0.973, 5.592, 22.772], [7.288, 5.147, 14.5], [5.075, 3.812, 21.151], [3.371, 0.349, 24.777], [8.944, 2.091, 22.962], [2.74, 9.148, 19.215], [0.934, 7.343, 24.733], [0.929, 0.348, 24.728], [5.033, 5.587, 19.254], [6.493, 5.665, 20.652], [7.632, 7.383, 20.788], [10.061, 0.342, 23.253], [3.81, 0.316, 19.483], [9.317, 7.587, 17.205], [10.461, 5.807, 12.325], [7.871, 9.231, 19.04], [5.077, 7.392, 21.104], [4.608, 1.772, 15.437], [5.204, 2.213, 16.933], [4.176, 9.254, 15.339], [10.39, 9.121, 19.254], [8.203, 2.096, 19.221], [10.109, 1.334, 16.099], [4.072, 6.202, 14.788], [10.296, 7.438, 15.55], [1.484, 6.768, 16.626], [5.241, 8.967, 16.975], [5.995, 6.501, 15.006], [5.261, 8.851, 19.044], [6.822, 2.55, 16.69], [0.942, 5.005, 17.238], [2.936, 7.693, 15.458], [9.233, 3.222, 13.016], [0.851, 1.791, 17.109], [2.35, 0.343, 21.014], [5.124, 0.346, 21.0], [10.241, 3.509, 17.801], [7.951, 9.289, 12.245], [10.21, 5.362, 15.342]]}, "structure_after_r2SCAN": {"cell_angstrom": [10.5, 10.5, 30.0], "elements": "Si O O Si O O Si O O O O O O O O O O O Si Si O Si O O O O Si Si O O Si O O Si Si O Si O Si Si O O O O Si Si O O O O O O O Si Si O O O Si Si Si O O Si O O O Si O O O Si O Hf Hf O Hf O O O Hf O O Hf O O O O O O Hf Hf Hf O O O O Hf O Hf Hf O O Hf Hf O O Hf O Hf Hf O Hf O Hf O Hf O O O O O Hf O O Hf O O O Hf O O O O O O O O O O O Hf O Hf Sn O O O O O Tc O O O O O Sn O Sn Sn O O Sn Sn O Tc O O O O O", "tags": "110110010111001001101111011001000100010100000111100100100011011010001010111222122112212221121211222211121221122221121111221122121121211221221112111111111111111111111111111", "positions_angstrom": [[4.12, 9.849, 11.442], [3.553, 6.804, 9.648], [6.627, 9.704, 5.358], [9.403, 2.047, 11.856], [7.804, 6.508, 12.003], [6.718, 4.893, 7.552], [4.509, 2.993, 8.265], [5.889, 2.924, 9.119], [7.6, 8.615, 7.65], [8.909, 7.427, 13.99], [5.256, 5.947, 11.412], [7.072, 10.04, 9.873], [5.556, 5.339, 5.215], [1.045, 4.351, 5.876], [4.105, 9.829, 9.825], [8.348, 3.036, 8.215], [1.243, 9.675, 5.489], [7.38, 4.831, 10.105], [1.062, 5.984, 11.18], [0.204, 8.68, 6.266], [4.069, 8.282, 11.844], [7.093, 10.458, 11.447], [2.764, 0.101, 11.948], [1.622, 3.121, 16.264], [4.457, 6.346, 7.334], [7.958, 1.302, 11.673], [3.859, 6.799, 11.236], [7.862, 9.688, 6.435], [9.864, 2.401, 6.178], [1.191, 4.622, 10.3], [4.021, 10.445, 8.375], [7.293, 3.114, 5.767], [2.915, 6.08, 5.242], [0.801, 3.131, 9.834], [3.371, 5.82, 8.397], [4.822, 3.277, 6.686], [7.117, 3.914, 8.796], [0.121, 0.986, 12.192], [1.555, 5.878, 6.131], [6.748, 6.153, 10.795], [3.652, 4.265, 8.815], [3.831, 10.454, 5.254], [1.917, 5.953, 7.712], [3.85, 1.557, 8.464], [6.113, 4.17, 6.213], [1.379, 0.578, 11.216], [6.719, 7.417, 9.799], [0.818, 7.245, 10.146], [5.527, 0.038, 11.921], [1.891, 1.73, 6.107], [5.171, 9.845, 7.393], [1.761, 1.942, 10.407], [8.015, 0.734, 6.924], [0.844, 2.901, 6.612], [7.736, 7.877, 12.977], [9.223, 9.119, 5.757], [2.683, 10.059, 7.539], [0.941, 3.118, 8.225], [0.211, 8.607, 9.486], [7.63, 8.646, 9.253], [2.395, 0.167, 6.052], [0.181, 1.222, 18.684], [6.292, 7.883, 13.637], [8.362, 2.306, 6.744], [0.873, 9.888, 10.232], [4.749, 7.971, 5.336], [0.517, 7.113, 5.874], [4.431, 6.442, 5.72], [9.132, 8.468, 9.794], [0.293, 8.938, 7.873], [9.83, 2.762, 10.448], [5.069, 9.499, 5.794], [2.526, 6.182, 11.912], [3.747, 3.76, 19.295], [6.378, 8.98, 20.48], [3.537, 9.009, 22.785], [4.654, 7.26, 23.074], [6.019, 0.258, 24.546], [2.196, 7.117, 20.536], [3.535, 5.514, 22.786], [4.652, 0.259, 23.071], [10.187, 7.179, 20.9], [10.27, 5.651, 18.811], [7.318, 9.003, 24.175], [3.537, 2.011, 22.784], [5.217, 2.235, 18.928], [8.787, 5.506, 22.786], [6.063, 2.003, 22.588], [8.462, 0.253, 24.596], [1.904, 0.489, 16.746], [8.842, 3.913, 19.206], [2.069, 9.008, 24.178], [1.025, 5.472, 20.448], [3.213, 3.761, 24.598], [3.746, 7.452, 17.161], [2.21, 3.741, 20.724], [8.462, 3.752, 24.595], [4.652, 3.762, 23.072], [8.466, 7.255, 24.602], [7.314, 2.003, 24.172], [1.158, 1.952, 20.504], [10.174, 0.349, 20.983], [1.21, 8.337, 14.502], [2.066, 2.01, 24.174], [8.929, 7.365, 18.988], [0.77, 3.76, 24.548], [8.788, 9.003, 22.785], [8.928, 0.171, 19.395], [4.752, 0.342, 17.451], [9.906, 7.255, 23.077], [9.902, 3.755, 23.072], [0.817, 8.998, 22.594], [7.317, 5.504, 24.175], [7.719, 5.527, 18.872], [1.126, 8.947, 20.505], [3.218, 7.262, 24.604], [6.462, 2.053, 20.511], [2.293, 5.193, 18.64], [2.633, 1.981, 18.929], [7.442, 3.828, 20.751], [6.065, 9.001, 22.59], [6.025, 7.255, 24.548], [3.685, 7.189, 19.148], [4.234, 3.603, 17.09], [6.02, 3.758, 24.546], [2.066, 5.51, 24.178], [6.492, 7.484, 16.462], [0.813, 2.003, 22.59], [10.161, 3.705, 20.768], [9.056, 5.057, 13.557], [6.064, 5.505, 22.59], [7.476, 0.246, 20.824], [0.814, 5.504, 22.592], [7.22, 5.054, 14.394], [4.926, 3.719, 20.966], [3.212, 0.261, 24.596], [8.786, 2.002, 22.782], [2.601, 9.08, 19.051], [0.775, 7.254, 24.553], [0.771, 0.26, 24.547], [4.884, 5.5, 19.083], [6.345, 5.582, 20.473], [7.48, 7.298, 20.62], [9.902, 0.254, 23.072], [3.663, 0.252, 19.287], [9.239, 7.593, 17.057], [10.453, 5.787, 12.313], [7.718, 9.147, 18.863], [4.923, 7.312, 20.924], [4.554, 1.71, 15.222], [5.094, 2.124, 16.747], [4.124, 9.161, 15.17], [10.24, 9.032, 19.116], [8.051, 2.014, 19.054], [9.99, 1.268, 15.955], [4.015, 6.111, 14.62], [10.266, 7.392, 15.45], [1.437, 6.649, 16.452], [5.163, 8.874, 16.816], [5.932, 6.405, 14.882], [5.121, 8.779, 18.88], [6.73, 2.426, 16.567], [0.822, 4.91, 17.067], [2.882, 7.601, 15.274], [9.218, 3.185, 12.989], [0.752, 1.703, 16.952], [2.206, 0.278, 20.829], [4.963, 0.263, 20.816], [10.198, 3.392, 17.726], [7.917, 9.284, 12.235], [10.088, 5.294, 15.299]]}, "run_times": ["melt and quench of 2 cells with the learned potential PET-MAD, 64 runs (171 atoms): 4,347 to 7,940 s each on 4 vCPUs (AMD EPYC).", "r²SCAN relaxation, 126 runs (171 atoms): 133 to 1,594 s each on 16 vCPUs (AMD EPYC, Intel Xeon).", "HSE06 single point, 4 runs (171 atoms): 742 to 1,314 s each on 16 vCPUs (AMD EPYC)."]}